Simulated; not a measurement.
{"formula": "V11Ga", "space_group": "Immm", "property": "relaxed structure and formation energy", "method": {"name": "r²SCAN", "program": "dft", "known_error": "On magnetic metals in our tests, it missed measured formation enthalpies by 0.08 eV per atom and volumes by 2% on average. Its competing phases and elements may have used any of our builds. Put on one zero, their energies agreed within 0.13 meV per atom in nine of ten, but about one magnetic run in fifty ended in another state."}, "notes": ["A learned potential took the relaxation's first steps, and DFT finished it. No distortion of lower symmetry was looked for, except any that an order of spins or orbitals brings, so the crystal may be unstable against one.", "The hull is built from a list of measured and predicted phases of these elements, in the same method. Most of those were relaxed by a learned potential and then loosely by DFT, which in a few left the potential's cell as it was.", "In our tests the cohesive energies of 22 transition metals missed by 0.4 eV per atom on average, and a compound carries its elements' errors in proportion.", "The states at the Fermi level are averaged over about 0.1 eV.", "A label such as V1 counts that element's sites, in the structure's order.", "The formation energy is relative to bcc V and α-Ga.", "Our list of phases has no other structure of this formula, so none was compared.", "r²SCAN can give a metal moments that are too large, or that the real one lacks, and can choose the wrong order."], "structure": {"cell": {"a": 4.248, "b": 6.02, "c": 12.741}, "sites": [["V", "2a", 0, 0, 0], ["V", "4h", 0, 0.2672, 0.5], ["V", "4i", 0, 0, 0.3367], ["V", "4j", 0.5, 0, 0.1682], ["V", "8l", 0, 0.2434, 0.172], ["Ga", "2d", 0.5, 0, 0.5]], "relaxed_in": "r²SCAN", "before_relaxation": {"source": "a guess, made by putting other elements into another crystal's structure, and relaxing or resizing it with learned potentials", "space_group": "Immm", "cell": {"a": 4.223, "b": 5.999, "c": 12.677}, "sites": [["V", "2a", 0, 0, 0], ["V", "4h", 0, 0.2703, 0.5], ["V", "4i", 0, 0, 0.3389], ["V", "4j", 0.5, 0, 0.169], ["V", "8l", 0, 0.242, 0.1717], ["Ga", "2d", 0.5, 0, 0.5]]}}, "values": {"formation_energy_eV_per_atom": -0.085, "energy_above_hull_meV_per_atom": 13, "cohesive_energy_eV_per_atom": 4.6, "band_gap_eV": 0.0, "states_at_fermi_level_per_eV_per_atom": 1.19, "unenhanced_sommerfeld_coefficient_mJ_per_K2_per_mol_of_atoms": 2.8, "density_g_per_cm3": 6.42, "volume_Å3_per_atom": 13.58, "magnetic_order": "antiferromagnetic", "kind_of_order_is_decided_in_this_method": true, "net_moment_μB_per_formula_unit": 0.0, "dimensions_of_bonding": 3, "is_polar": false, "nearest_neighbours_Å": {"V–V": 2.54, "V–Ga": 2.66}, "neighbours": {"V1": "12 V (4 at 2.54, 4 at 2.64 and 4 at 3.02 Å) and 2 Ga at 3.01 Å", "V2": "12 V at 2.54 to 3.22 Å and 2 Ga at 2.66 Å", "V3": "12 V (8 at 2.56 to 2.63 and 4 at 3.01 to 3.02 Å) and 2 Ga at 2.97 Å", "V4": "14 V (8 at 2.56 to 2.58 and 6 at 3.01 to 3.02 Å)", "V5": "13 V at 2.56 to 3.09 Å and 1 Ga at 2.68 Å", "Ga": "14 V at 2.66 to 3.01 Å"}, "lowest_mixture_of_other_formulas": [{"formula": "V7Ga", "space_group": "F4_132", "share_of_atoms": 0.667, "formation_energy_eV_per_atom": -0.147, "structure_is_from": "our own calculations"}, {"formula": "V", "share_of_atoms": 0.333}], "energy_above_that_mixture_meV_per_atom": 13}, "notes_on_the_results": {"notes": ["The relaxed crystal is itself among the listed phases, one built by analogy with a form of V₅Mn₆Ga."]}, "run_times": {"relaxation_and_ground_state": ["The learned potential PET-OMat, first guess at the structure, which DFT may not use (12 atoms): 14 s on 4 vCPUs (AMD EPYC).", "r²SCAN single point, 25 runs (12 atoms): from 11 s (192 k-points, light settings) to 48 s (192 k-points, spin-polarised, light settings) on 4 vCPUs (AMD EPYC), summing to 13 min.", "r²SCAN single point, 2 runs (spin-polarised): 13 s (24 atoms, 96 k-points, light settings) and 30 s (12 atoms, 540 k-points) on 16 vCPUs (AMD EPYC).", "r²SCAN relaxation, 5 runs (12 atoms, spin-polarised): from 34 s (243 k-points, 7 steps) to 46 s (243 k-points, 8 steps) on 16 vCPUs (AMD EPYC), summing to 3.4 min.", "r²SCAN single point with band energies (12 atoms, 540 k-points, bands at 210 k-points, spin-polarised): 46 s on 16 vCPUs (AMD EPYC).", "Together these used 2.1 vCPU-hours."]}}